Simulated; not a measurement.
{"formula": "La5GaAl2", "space_group": "I4/mcm", "property": "relaxed structure and formation energy", "method": {"name": "r²SCAN", "program": "dft", "known_error": "On alloys and other crystals with few anions or none in our tests, it missed measured formation enthalpies by 0.05 eV per atom and volumes by 1.5% on average. Its competing phases and elements may have used any of our builds. Put on one zero, their energies agreed within 0.13 meV per atom in nine of ten, but about one magnetic run in fifty ended in another state."}, "notes": ["The hull is built from a list of measured and predicted phases of these elements, in the same method. Most of those were relaxed by a learned potential and then loosely by DFT, which in a few left the potential's cell as it was.", "The states at the Fermi level are averaged over about 0.1 eV.", "A label such as La1 counts that element's sites, in the structure's order.", "The formation energy is relative to double hcp La, α-Ga and fcc Al.", "Our list of phases has no other structure of this formula, so none was compared."], "caution": "Some of these results are doubtful; see the notes after them.", "structure": {"cell": {"a": 8.678, "c": 12.796}, "sites": [["La", "4c", 0, 0, 0], ["La", "16l", 0.1726, 0.6726, 0.1543], ["Ga", "4a", 0, 0, 0.25], ["Al", "8h", 0.3816, 0.8816, 0]], "relaxed_in": "r²SCAN", "before_relaxation": {"source": "a calculated one from the Alexandria database", "space_group": "I4/mcm", "cell": {"a": 8.159, "c": 14.585}, "sites": [["La", "4c", 0, 0, 0], ["La", "16l", 0.1761, 0.6761, 0.1522], ["Ga", "4a", 0, 0, 0.25], ["Al", "8h", 0.3854, 0.8854, 0]]}}, "values": {"formation_energy_eV_per_atom": -0.395, "energy_above_hull_meV_per_atom": 33, "cohesive_energy_eV_per_atom": 4.1, "band_gap_eV": 0.0, "states_at_fermi_level_per_eV_per_atom": 0.82, "unenhanced_sommerfeld_coefficient_mJ_per_K2_per_mol_of_atoms": 1.94, "density_g_per_cm3": 5.64, "volume_Å3_per_atom": 30.11, "magnetic_order": "ferromagnetic", "kind_of_order_is_decided_in_this_method": true, "net_moment_μB_per_formula_unit": 0.1, "dimensions_of_bonding": 3, "is_polar": false, "nearest_neighbours_Å": {"Al–Al": 2.91, "La–La": 3.1, "La–Ga": 3.2}, "neighbours": {"La1": "2 Ga at 3.20 Å, 4 Al at 3.47 Å and 8 La at 3.77 Å", "La2": "6 La (1 at 3.10 and 5 at 3.77 to 3.95 Å), 3 Al at 3.24 Å and 2 Ga at 3.44 Å", "Ga": "10 La (2 at 3.20 and 8 at 3.44 Å)", "Al": "1 Al at 2.91 Å and 8 La (6 at 3.24 and 2 at 3.47 Å)"}, "lowest_mixture_of_other_formulas": [{"formula": "La3Al", "space_group": "P6_3/mmc", "share_of_atoms": 0.333, "formation_energy_eV_per_atom": -0.259, "structure_is_from": "the Materials Project"}, {"formula": "LaAl", "space_group": "Cmcm", "share_of_atoms": 0.333, "formation_energy_eV_per_atom": -0.466, "structure_is_from": "the Materials Project"}, {"formula": "La5Ga3", "space_group": "P4/ncc", "share_of_atoms": 0.333, "formation_energy_eV_per_atom": -0.557, "structure_is_from": "the Materials Project"}], "energy_above_that_mixture_meV_per_atom": 33}, "notes_on_the_results": {"notes": ["DFT reaches this structure both by itself and after a learned potential has taken the relaxation's first steps. No distortion of lower symmetry was looked for, except any that an order of spins or orbitals brings, so the crystal may be unstable against one.", "The crystal's relaxation moved far from the starting structure.", "DFT often gives a metal weak moments that the real one lacks, so this one's may not be real."]}, "run_times": {"relaxation_and_ground_state": ["The learned potential PET-MAD, first guess at the structure, which DFT may not use (16 atoms): 11 s on 4 vCPUs (AMD EPYC).", "r²SCAN single point, 18 runs (16 atoms): from 9 s (75 k-points, light settings) to 2.2 min (75 k-points, spin-polarised, light settings) on 4 vCPUs (AMD EPYC), summing to 16 min.", "r²SCAN single point, 12 runs (spin-polarised): from 18 s (16 atoms, 75 k-points, light settings) to 63 s (16 atoms, 200 k-points) on 16 vCPUs (AMD EPYC), summing to 7.5 min.", "r²SCAN relaxation, 7 runs (16 atoms): from 8 s (75 k-points, 2 steps) to 92 s (5×5×5 k-mesh, spin-polarised, 7 steps) on 16 vCPUs (AMD EPYC), summing to 4.0 min.", "r²SCAN single point with band energies (16 atoms, 200 k-points, bands at 61 k-points, spin-polarised): 64 s on 16 vCPUs (AMD EPYC).", "Together these used 4.4 vCPU-hours."]}}